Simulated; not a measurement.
{"formula": "Y2NiMnO6", "space_group": "C2/m", "property": "band gap", "method": {"name": "HSE06, without phonons or spin–orbit coupling", "program": "dft", "known_error": "In our tests on 44 magnetic insulators of 3d metals, HSE06 missed the measured gap, mostly an edge of absorption, by 0.7 eV on average, and was usually too wide."}, "notes": ["The least direct gap is taken within one spin.", "HSE06's band edges were sought on its k-mesh, at points where the ground state's bands lie at or near their edges, and where its own levels pointed to a narrower gap. So a place that symmetry doesn't fix is usually taken from those bands, and is only rough.", "Excitations within a partly filled d shell can absorb light far below this gap.", "Coordinates of k are in the reciprocal axes of the conventional cell.", "The remaining notes are on the crystal's structure and ground state.", "r²SCAN+U can choose the wrong magnetic order, or give one to a crystal that really has none."], "caution": "The crystal's structure or ground state is in some doubt; see the notes after the results.", "structure": {"cell": {"a": 9.28, "b": 5.295, "c": 5.368, "beta": 124.45}, "sites": [["Y", "4i", 0.2493, 0, 0.7291], ["Ni", "2a", 0, 0, 0], ["Mn", "2d", 0, 0.5, 0.5], ["O", "4i", 0.2619, 0, 0.1553], ["O", "8j", 0.0618, 0.2545, 0.3211]], "relaxed_in": "r²SCAN+U (U = 2.4 eV on Ni and 1.7 eV on Mn)", "starting_structure": "a calculated one from the Alexandria database"}, "values": {"band_gap_eV": 2.77, "gap_type": "indirect", "valence_top_at": "zone-boundary point k = (1, 0, −0.5)", "conduction_bottom_at": "near k = (0.84, 0, −0.01)", "least_direct_gap_eV": 3.16, "least_direct_gap_at": "zone-boundary point k = (1, 0, −0.5)", "sizes_of_the_largest_moments_within_atomic_spheres_μB": {"Mn": 2.7, "Ni": 1.66}}, "measured": ["Measured on Y2NiMnO6 (monoclinic B-site ordered double perovskite, P21/c): band gap 1.68 eV (ceramic, UV-visible absorption).", "Measured on Y2NiMnO6 (P21/c): optical gap 1.68 eV (assuming direct allowed transitions, at an unstated temperature, from a Tauc plot of absorption, on a polycrystal with some impurity phases).", "Measured on Y2NiMnO6 (P21/c): ordered moment 3.12 μB (for Mn, 10 K, neutron powder diffraction).", "Measured on Y2NiMnO6 (P21/c): ordered moment 1.77 μB (for Ni, 10 K, neutron powder diffraction)."], "ground_state": {"method": "r²SCAN+U", "program": "dft", "energy_above_hull_meV_per_atom": 54, "band_gap_eV": 1.83, "magnetic_order": "ferromagnetic"}, "notes_on_the_results": {"notes": ["Both edges belong to the majority spin.", "The remaining notes are on the crystal's structure and ground state.", "The crystal lies 54 meV per atom above another structure of this formula, one from the Materials Project in space group P2_1/c."]}, "run_times": {"this_property": ["HSE06 single point with band energies (10 atoms, 4×4×4 k-mesh, bands at 3 k-points, spin-polarised): 26 s on 16 vCPUs (AMD EPYC)."]}}